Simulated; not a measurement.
{"formula": "MnIn2Se2S2", "space_group": "C2", "property": "phonon spectrum", "method": {"name": "harmonic phonons by finite displacements in r²SCAN+rVV10", "program": "The DFT code for the forces and phonopy 4.13 for the dynamical matrices, with our own scripts for the force constants, their interpolation and the sums", "known_error": "In our tests of r²SCAN on magnetic insulators, mostly with a U, the highest optical frequency at Γ, without any longitudinal shift, was typically 1% from the measured one and at worst 35% (17 crystals), and the entropy, which lacks the spins' part, up to 22% too low (4). Those tests had phonopy's usual interpolation, and not this one, which hasn't been tested against measurement. It's least sure for the softest sound waves, which it can make too stiff or too soft, and so for the displacements, above all in layers, chains or molecules."}, "notes": ["The force constants are from frozen waves at 8 distinct wavevectors, on a superlattice that is at least 11 Å across.", "Its magnetic state has less symmetry than its space group, as has any distortion that comes with it, which can split modes, and where it makes two kinds of one named point, the softer is listed.", "The LO–TO splitting is from Born charges and ε∞ found by perturbation theory with PBEsol+U, on the crystal as relaxed in PBEsol+U, with a U of 3.9 eV on Mn, so the longitudinal modes and the highest frequency are less sure than the rest.", "The optical frequencies at Γ are without the shift of the longitudinal modes.", "The sums over the modes are given whether or not the crystal survives to each temperature, and leave out anharmonicity, thermal expansion and the spins' part.", "An instability between the calculated wavevectors could be missed, as could a weak one to a uniform strain.", "The Debye temperature is that of a Debye spectrum with the same mean frequency, and can lie far from the usual one, which rests on the sound waves.", "Wavevectors q are in the reciprocal axes of the conventional cell. After ≡ comes the shortest equivalent one.", "The remaining notes are on the crystal's structure and ground state.", "Without a U, the gap in r²SCAN+rVV10 of a compound with moments on an open d shell can be several times too narrow.", "r²SCAN+rVV10 can choose the wrong magnetic order, or give one to a crystal that really has none."], "values": {"has_imaginary_modes": false, "highest_frequency_cm-1": 327, "optical_frequencies_at_gamma_cm-1": [68, 76, 81, 82, 103, 104, 163, 196, 199, 205, 205, 217, 238, 244, 295, 297, 302, 311], "highest_longitudinal_frequency_at_gamma_cm-1": 326, "frequencies_at_zone_boundary_cm-1": {"q = (0, 0, 1/2)": [31, 45, 53, 58, 64, 68, 84, 86, 127, 179, 186, 194, 203, 209, 218, 247, 248, 294, 301, 307, 310], "q = (1, 0, 1/2)": [35, 45, 46, 51, 58, 77, 84, 102, 114, 170, 195, 197, 203, 210, 220, 239, 241, 293, 299, 305, 324], "q = (1/2, 1/2, 0)": [36, 52, 64, 69, 75, 76, 85, 96, 109, 162, 182, 192, 208, 214, 226, 238, 240, 299, 308, 312, 314], "q = (1/2, 1/2, 1/2)": [38, 54, 62, 69, 74, 78, 88, 96, 106, 166, 172, 197, 210, 213, 228, 236, 245, 294, 305, 312, 318], "q = (1, 0, 0) ≡ (0, 1, 0)": [48, 53, 56, 64, 69, 72, 79, 88, 100, 156, 201, 201, 206, 208, 219, 247, 250, 296, 300, 303, 327]}, "dispersion_cm-1": {"(ζ, 0, 0)": {"ζ = 0": [0, 0, 0, 68, 76, 81, 83, 103, 104, 163, 196, 200, 205, 210, 226, 238, 244, 297, 302, 311, 319], "ζ = 1/4*": [29, 31, 42, 67, 73, 81, 85, 97, 109, 162, 189, 197, 208, 213, 227, 237, 242, 298, 304, 310, 318], "ζ = 1/2*": [42, 51, 53, 66, 77, 84, 85, 95, 109, 162, 183, 192, 209, 215, 227, 238, 239, 301, 308, 309, 315], "ζ = 3/4*": [48, 52, 57, 67, 70, 77, 84, 93, 103, 159, 192, 197, 205, 212, 223, 241, 247, 301, 303, 308, 318], "ζ = 1": [48, 53, 56, 64, 69, 72, 79, 88, 100, 156, 201, 201, 206, 208, 219, 247, 250, 296, 300, 303, 327]}, "(0, ζ, 0)": {"ζ = 0": [0, 0, 0, 68, 76, 82, 83, 104, 108, 164, 196, 199, 205, 213, 217, 243, 244, 295, 302, 308, 325], "ζ = 1/4*": [15, 16, 24, 68, 75, 80, 81, 103, 106, 163, 197, 199, 205, 211, 217, 243, 245, 295, 302, 308, 325], "ζ = 1/2*": [30, 30, 47, 67, 73, 76, 77, 101, 101, 161, 199, 201, 206, 209, 218, 245, 247, 296, 301, 306, 326], "ζ = 3/4*": [42, 43, 63, 66, 68, 73, 73, 94, 101, 158, 200, 201, 207, 207, 218, 246, 250, 296, 301, 304, 326], "ζ = 1": [48, 53, 56, 64, 69, 72, 79, 88, 100, 156, 201, 201, 206, 208, 219, 247, 250, 296, 300, 303, 327]}, "(0, 0, ζ)": {"ζ = 0": [0, 0, 0, 68, 76, 81, 83, 103, 105, 163, 196, 200, 205, 217, 228, 238, 246, 296, 297, 311, 315], "ζ = 1/8*": [17, 25, 32, 68, 72, 79, 86, 95, 113, 162, 189, 202, 208, 217, 226, 238, 246, 295, 298, 311, 314], "ζ = 1/4*": [29, 46, 52, 62, 67, 77, 84, 88, 121, 162, 185, 200, 210, 218, 220, 241, 247, 295, 300, 311, 312], "ζ = 3/8*": [32, 51, 56, 59, 65, 70, 80, 88, 125, 169, 187, 196, 206, 212, 219, 245, 248, 295, 300, 309, 311], "ζ = 1/2": [31, 45, 53, 58, 64, 68, 84, 86, 127, 179, 186, 194, 203, 209, 218, 247, 248, 294, 301, 307, 310]}}, "density_of_states": {"bin_width_cm-1": 20, "percent_of_modes": [0, 4, 10, 14, 10, 4, 1, 0, 5, 7, 12, 7, 6, 0, 5, 13, 2]}, "mean_frequency_cm-1": 169, "mean_frequency_by_element_cm-1": {"Mn": 162, "In": 124, "Se": 145, "S": 240}, "debye_temperature_of_the_mean_frequency_K": 323, "widest_gap_cm-1": 41, "branch_groups": [{"branches": 9, "range_cm-1": [0, 127], "kinetic_energy_percent": {"In": 44, "Se": 29, "Mn": 15, "S": 13}}, {"branches": 6, "range_cm-1": [156, 229], "kinetic_energy_percent": {"Se": 54, "In": 22, "Mn": 15}}, {"branches": 2, "range_cm-1": [235, 252], "kinetic_energy_percent": {"S": 45, "Mn": 26, "In": 20}}, {"branches": 4, "range_cm-1": [293, 327], "kinetic_energy_percent": {"S": 83}}], "zero_point_energy_meV_per_atom": 31.3, "vibrational_free_energy_meV_per_atom": {"50 K": 30, "100 K": 25, "200 K": 3, "298 K": -29, "600 K": -171, "1000 K": -418}, "vibrational_entropy_J_per_K_mol_atoms": {"50 K": 5.7, "100 K": 14.0, "200 K": 27.1, "298 K": 36.0, "600 K": 52.8, "1000 K": 65.4}, "isochoric_heat_capacity_J_per_K_mol_atoms": {"50 K": 8.6, "100 K": 15.6, "200 K": 21.5, "298 K": 23.3, "600 K": 24.5, "1000 K": 24.8}, "isochoric_specific_heat_at_298_K_J_per_g_K": 0.322, "mean_on_site_force_constant_N_per_m": {"Mn": 107, "In": 152, "Se": 120, "S": 124}, "rms_displacement_along_one_axis_at_298_K_Å": {"Mn": 0.126, "In": 0.121, "Se": 0.119, "S": 0.121}, "rms_displacement_along_one_axis_at_0_K_Å": {"Mn": 0.052, "In": 0.043, "Se": 0.046, "S": 0.055}, "rms_displacement_by_axis_at_298_K_Å": {"Mn": {"a": 0.118, "b": 0.133, "c": 0.126}, "In": {"a": 0.119, "b": 0.117, "c": 0.123}, "Se": {"a": 0.118, "b": 0.123, "c": 0.114}, "S": {"a": 0.113, "b": 0.12, "c": 0.124}}}, "structure": {"cell": {"a": 7.992, "b": 11.298, "c": 5.648, "beta": 134.29}, "sites": [["Mn", "2a", 0, 0, 0], ["In", "2a", 0, 0.5073, 0], ["In", "2b", 0, 0.2605, 0.5], ["Se", "4c", 0.2313, 0.6422, 0.5153], ["S", "4c", 0.2381, 0.8789, 0.9806]], "relaxed_in": "r²SCAN+rVV10", "starting_structure": "a calculated one from the Open Quantum Materials Database"}, "ground_state": {"method": "r²SCAN+rVV10", "program": "dft", "energy_above_hull_meV_per_atom": 37, "magnetic_order": "antiferromagnetic"}, "notes_on_the_results": {"notes": ["For the interpolation, each force constant, apart from the dipoles' part, which is summed by Ewald's method, is shared among its pair's periodic images, with weights that fall as the seventh power of their distance, and the shares are then adjusted to meet Born and Huang's conditions of rotational invariance and zero stress. That leaves the modes at the superlattice's own wavevectors as they were calculated.", "The zone's boundary is listed only where a wave doubles the cell. The softest mode there has 50% of its kinetic energy on In and 36% on Se.", "The forces are those of its calculated antiferromagnetic order at 0 K.", "The dispersion's lines are in the reciprocal axes of the conventional cell, and run from Γ up to the wave that doubles the primitive cell. A point with * is interpolated, which is least sure for the lowest branches, and can make a real mode imaginary, or an imaginary one real. At ζ = 0 the longitudinal modes have their shift for that direction. The moments make some equivalent directions unlike. Each line is only one of those, and its indices don't say which."]}, "run_times": {"this_property": ["r²SCAN+rVV10 single point, 190 runs (spin-polarised): from 16 s to 67 s (both of those: 14 atoms, 96 k-points) on 16 vCPUs, summing to 2.0 h.", "PBEsol+U single point (14 atoms, 32 k-points, spin-polarised): 25 s on 4 vCPUs (AMD EPYC).", "PBEsol+U single point (14 atoms, 120 k-points, spin-polarised): 22 s on 16 vCPUs (AMD EPYC).", "PBEsol+U relaxation (14 atoms, 32 k-points, spin-polarised, 6 steps): 17 s on 16 vCPUs (AMD EPYC).", "PBEsol+U single point with band energies, 2 runs (14 atoms, 120 k-points, spin-polarised): 26 s (bands at 15 k-points) and 46 s (bands at 110 k-points) on 16 vCPUs (AMD EPYC).", "PBEsol+U DFPT permittivity and Born charges with their ground state (14 atoms, 72 k-points, 126-point k-mesh for the density and further k-points of its own for the field's response, spin-polarised): 3.0 min on 16 vCPUs (AMD EPYC).", "phonopy, phonon spectrum and thermal properties from given force constants (7 atoms): 2 s on 4 vCPUs (Intel Xeon).", "phonopy, phonon spectrum and thermal properties from given force constants (7 atoms): 13 s on 1 vCPU (Intel Xeon).", "phonopy, phonon density of states from given force constants (7 atoms): 5 s on 1 vCPU (Intel Xeon).", "phonopy, phonon dispersion from given force constants (7 atoms): 1 s on 1 vCPU (Intel Xeon).", "Together these used 34 vCPU-hours."]}}